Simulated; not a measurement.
{"formula": "Zr3Rh2Sn3", "space_group": "P-62m", "property": "optical response and colour of a metal", "method": {"name": "r²SCAN", "program": "dft", "known_error": "In our tests on 21 metals, its reflectance near 633 nm missed the measured one by 4 percentage points in the median, but by 19 to 28 in copper, TiN and AuAl₂, and in an earlier test by 38 in VN."}, "notes": ["The spectrum is that of independent particles, without local fields or spin–orbit coupling. The free electrons' damping isn't calculated, but taken as 0.1 eV. The transitions between bands are smeared by 0.1 eV, and their lifetimes, which would smooth peaks and dips, are left out.", "A reflectance is a flat surface's at normal incidence, and the colour is that of its mirror reflection in daylight. They and ε are means over polarisations. The film is free-standing and has that mean ε, and the sunlight is AM1.5G. The sphere is far smaller than the wavelength, and a value for a range is a mean over photon energy.", "The lowest plasmon is taken as the first energy at which ε₁ rises through zero with an ε₂ under 2, or under 5 if that zero is sharp. The strongest peak of energy loss can lie far higher. Over 8 eV ε₁ often grazes zero, so the plasmon can be many eV wide, and another zero could have counted. Its energy hasn't been tested against measurement."], "structure": {"cell": {"a": 7.468, "c": 3.341}, "sites": [["Zr", "3f", 0.3961, 0, 0], ["Rh", "2d", "1/3", "2/3", 0.5], ["Sn", "3g", 0.747, 0, 0.5]], "relaxed_in": "r²SCAN", "starting_structure": "a calculated one from the Alexandria database"}, "values": {"unscreened_plasma_energy_of_free_electrons_eV": 3.29, "least_unscreened_plasma_energy_over_polarisations_eV": 2.79, "polarisation_of_plasmon_and_onset": "along c", "lowest_plasmon_eV": 15.58, "interband_onset_eV": null, "reflectance_percent": {"450 nm": 54, "550 nm": 52, "633 nm": 52, "650 nm": 52}, "permittivity_at_633_nm": {"ε1": 2.5, "ε2": 20}, "interband_ε2": {"0.5 eV": 45, "0.75 eV": 49, "1 eV": 63, "1.25 eV": 41, "1.5 eV": 30, "2 eV": 19, "3 eV": 19, "5 eV": 9.5}, "colour_CIELAB": {"L*": 77, "a*": 0, "b*": -1, "C*": 1}, "sunlight_absorbed_by_an_opaque_piece_percent": 41, "daylight_through_a_10_nm_film_percent": 21, "width_of_hyperbolic_range_eV": 0.0, "absorption_of_a_small_sphere_in_water_um2_per_um3": {"400 to 700 nm": 12, "700 to 1350 nm": 4.3}, "mean_interband_ε2_from_800_to_2500_nm": 46}, "ground_state": {"method": "r²SCAN", "program": "dft", "energy_above_hull_meV_per_atom": 89, "magnetic_order": "none"}, "notes_on_the_results": {"notes": ["The free electrons' plasma energy is 3.29 eV (2.8 across c and 4.1 along c). The plasmon is given for light polarised along c, where the crystal conducts best. That polarisation's ε₁ first rises through zero at 0.47 eV, but with an ε₂ of 36 that is too damped to count as a plasmon. The lowest zero that is sharp, or has little loss, is the plasmon at 15.58 eV.", "Up to 8 eV, the mean ε₂ of the transitions between bands has a local peak of 64 at 1.0 eV. For light polarised along c, the ε₂ of the transitions between bands is already over 1 at 0.3 eV, the lowest energy that is looked at, so no onset is given. A clear window, in which it stays under 1 just above the plasmon, is looked for only where the plasmon lies under 5 eV.", "At 633 nm, by axis, ε is 4.1 + 20i across c and −0.73 + 19i along c. Depending on the polarisation, it reflects 51% across c and 53% along c, a contrast of 2 points.", "The absorption of a small sphere of it in water has no strong, clear peak between 0.5 and 5 eV, but rises to 54 μm² per μm³ by 5 eV. The sphere's plasmon needs ε₁ near −3.5 and a small ε₂.", "From 2.83 eV to 3.50 eV, ε₁ is negative for one polarisation and positive for another, and that is the widest of several such stretches. But to count as hyperbolic it has to be larger in size than ε₂ in both, and no such range is 0.05 eV wide. Within that stretch it comes nearest at 3.36 eV, where ε is 1.3 + 17i across c and −1.6 + 16i along c."]}, "run_times": {"this_property": ["r²SCAN single point with independent-particle optics (8 atoms, 468 k-points, 129 bands, k·p interpolation between the k-points): 97 s on 4 vCPUs (Intel Xeon)."]}}